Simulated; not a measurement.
{"formula": "SrSiTeO6", "space_group": "P-31c", "property": "elastic stiffness", "method": {"name": "r²SCAN, from the stresses under strains of about 1% with the atoms relaxed, at 0 K", "program": "dft", "known_error": "In our tests of r²SCAN on semiconductors and insulators without moments, the bulk modulus was typically 6% from the measured one (167 crystals), and the shear modulus 4%, mostly too high (57)."}, "notes": ["The constants are the independent ones, in Voigt's notation, with x along a and y in the plane of a and b.", "The first three moduli are a polycrystal's, as Hill's means of Reuss's and Voigt's bounds, and they give the sound speeds and the Debye temperature. The hydrostatic bulk modulus is a single crystal's, in the limit of zero pressure. The minimum conductivity is Cahill's estimate of what vibrations alone would carry in the same solid fully disordered, at high temperature, and isn't the crystal's.", "An elastically stable crystal can still have unstable vibrations.", "The values leave out spin–orbit coupling.", "The remaining notes are on the crystal's structure and ground state.", "The gap in r²SCAN is typically 20 to 30% too narrow, by our tests."], "structure": {"cell": {"a": 4.953, "c": 10.873}, "sites": [["Sr", "2b", 0, 0, 0], ["Si", "2c", "1/3", "2/3", 0.25], ["Te", "2d", "2/3", "1/3", 0.25], ["O", "12i", 0.0189, 0.3913, 0.1542]], "relaxed_in": "r²SCAN", "starting_structure": "a calculated one from the Alexandria database"}, "values": {"bulk_modulus_GPa": 122, "shear_modulus_GPa": 63.7, "young_modulus_GPa": 163, "poisson_ratio": 0.28, "elastically_stable": true, "elastic_constants_GPa": {"C11": 293, "C12": 116, "C13": 57.5, "C33": 145, "C44": 48.2, "C15": 22.3}, "density_g_per_cm3": 4.88, "hydrostatic_bulk_modulus_GPa": 112, "bulk_modulus_bounds_GPa": [112, 132], "shear_modulus_bounds_GPa": [57.1, 70.4], "universal_anisotropy_index": 1.3, "bulk_over_shear_modulus": 1.92, "young_moduli_along_x_y_z_GPa": [219, 219, 129], "linear_compressibilities_along_x_y_z_per_TPa": [1.66, 1.66, 5.59], "longitudinal_sound_speed_km_per_s": 6.52, "transverse_sound_speed_km_per_s": 3.61, "mean_sound_speed_km_per_s": 4.03, "debye_temperature_K": 512, "minimum_lattice_thermal_conductivity_W_per_m_K": 1.4}, "ground_state": {"method": "r²SCAN", "program": "dft", "energy_above_hull_meV_per_atom": 8, "magnetic_order": "none"}, "run_times": {"this_property": ["r²SCAN relaxation in a fixed cell for the elastic constants, 5 runs (18 atoms, 108 k-points): from 7 s (1 step) to 19 s (5 steps) on 16 vCPUs (AMD EPYC), summing to 71 s."]}}